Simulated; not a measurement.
{"film": "amorphous SiO₂ with one OH group to six Si", "guest": "Cr", "charge": "+1", "method": "Plane-wave PAW DFT in our DFT code, at Γ, in fixed periodic cells with one added atom of the guest. Many starts were proposed by a learned potential, and r²SCAN found every structure here, with a cutoff of 330 eV, coarse grids and a held total spin. Energies are single points at those structures, with a free spin and the program's search for lower electronic states, in r²SCAN, r²SCAN+rVV10 and PBEsol at 570 eV, and in HSE06 and DD-PBE0 at 510 eV. (The cutoffs are smooth, and the program's warnings quote their upper ends, 10% higher.) Another method may prefer another site, spin or path than r²SCAN's. DD-PBE0 is PBE0 with 1/ε∞ of exact exchange, here 0.47. A full shell with a wide gap was tested for a magnetic state only in r²SCAN. There is no spin–orbit coupling, and no thermal or zero-point term. A cell's highest filled and lowest empty Kohn–Sham levels are given where they lie at the guest, shifted for its images, which can put them outside the gap.", "cells": "The film is modelled by 5 periodic cells, with no surface, which were chosen from 12 for a low energy and a wide gap. Each was built from chosen groups, with no dangling bond, by Wooten, Winer and Weaire's bond switching on our own rough springs, at a chosen 2.15 g/cm³, so its chemistry is assumed, and a deposited film has more defects. The learned potential PET-MAD-S 1.6 then relaxed each, with or without a brief anneal, and kept whichever of 60 or more local disturbances lowered it, and r²SCAN+rVV10 relaxed it to zero stress. This record uses 3 of them.", "check_against_measurements": "This film and charge haven't been checked. In the method's main check, which it missed, singly charged ions' barriers in SiO₂ and As₂Se₃ were about a quarter too low. Six looser comparisons were from 56% too low to 31% too high, and four disputed or doubtful measurements were missed by factors of 2 to 9.", "known_errors": "Cells' barriers scatter by a median 21% of their mean. A missed chain leaves a barrier too high, and a missed site too low. Searched twice as hard from another seed, 11 barriers under 2.8 eV moved by a mean of 7% (37% at worst). Higher ones are usually too high: 11 moved by a mean of 12% (39% at worst), mostly downwards. The RPA, at r²SCAN's structures, differed from 113 full shells' barriers by a mean of 4%, and VASP's r²SCAN from 14 barriers by 1%. In cells four times as large, 9 barriers at charge +1 moved by a mean of 1.4%, and 3 other saddles weren't found again. Real films have rarer and deeper traps, and other defects, than a few small cells do.", "film_alone": {"atoms_in_a_cell": {"Si": 36, "O": 75, "H": 6}, "density_g_per_cm3": 2.2, "r²SCAN_permittivity_at_Γ_as_a_median_of_three_cells": {"static": 3.94, "optical": 2.13}, "gap_at_Γ_eV": {"r²SCAN": 6.36, "r²SCAN+rVV10": 6.23, "PBEsol": 5.64, "HSE06": 7.5, "DD-PBE0": 10.59}}, "definitions": "A cell's barrier is the highest top on the lowest chain of hops found that takes the guest from its lowest site to a site at least 10 Å away, and counts from the lowest site. The search, in r²SCAN, pulled the guest from the low sites in many directions, ran elastic bands between some of them, converged the saddles that mattered, and relaxed to both sides of each. The other methods were run only at the first site and r²SCAN's one or two highest tops, so they can miss their own highest. It's that atom's own barrier, with no field and no other defect. The charge is the whole cell's, and the barrier has no correction for its images. The film's strain energy is that of its atoms as they stand, with the guest taken away, over the untouched film. Its lasting change compares the last site with the first, each emptied and relaxed. Two of the film's atoms count as bonded up to 0.33 Å over their covalent radii's sum, unless both are Si, Ge, B or P and they share two or more N, O or C neighbours. A bond is listed as broken or made only if their distance also changes by over 0.5 Å, and a metal's contacts with metals, Si or Ge aren't listed.", "this_charge's_mean_energy_over_the_stablest_at_mid-gap_eV": {"r²SCAN": 0.0, "HSE06": 0.0}, "mean_barrier_eV": {"r²SCAN": 1.15, "r²SCAN+rVV10": 1.17, "PBEsol": 1.05, "HSE06": 0.96, "DD-PBE0": 0.93}, "methods_spread_percent_of_r²SCAN's": 21, "methods_agree_on_the_cells'_order": false, "rates": {"about": "log₁₀ of the rate a second of such a move, from each method's mean barrier, with an assumed prefactor of 10¹³ a second, no field, and the film and the charge unchanged. An error of 0.2 eV is 1.5 powers of ten at 400 °C.", "100 °C": {"r²SCAN": -2.5, "r²SCAN+rVV10": -2.8, "PBEsol": -1.2, "HSE06": 0.0, "DD-PBE0": 0.4, "r²SCAN's_slowest_and_fastest_cells": [-11.3, 2.5]}, "400 °C": {"r²SCAN": 4.4, "r²SCAN+rVV10": 4.2, "PBEsol": 5.1, "HSE06": 5.8, "DD-PBE0": 6.0, "r²SCAN's_slowest_and_fastest_cells": [-0.5, 7.2]}}, "by_cell": {"cell 1": {"search": "17 paths that a learned potential proposed, 1070 pulls (36 of them drawing together atoms of the film that had lost a bond) and 25 bands met 516 sites and 89 converged saddles, in 45,069 force calls, of which the last 14,382 gained little or nothing.", "barrier_eV": {"r²SCAN": 1.8, "r²SCAN+rVV10": 1.8, "PBEsol": 1.61, "HSE06": 1.37, "DD-PBE0": 1.23}, "r²SCAN": {"lowest_site": {"film's_bonds_changed": {"broken": {"O–H": 1}}, "neighbours_Å": "H 1.59, O 1.85, O 2.03, O 2.04, O 2.15, O 2.30", "guest's_Bader_charge_e": 1.68, "cell's_moment_μB": 3.0, "guest's_Hirshfeld_moment_μB": 2.79, "highest_filled_level": {"over_the_film's_valence_edge_eV": 0.97, "share_on_the_guest": 0.66}, "lowest_empty_level": {"over_the_film's_valence_edge_eV": 4.1, "share_on_the_guest": 0.73}, "film's_strain_energy_eV": 6.67, "atoms_within_3.6_Å_of_the_guest_xyz": "H -0.06 0.74 -1.40; O -0.42 -1.76 -0.37; O 2.00 -0.05 -0.39; O -1.97 0.48 0.19; O 0.52 1.65 1.27; O -0.10 -0.56 2.23; H 2.10 0.43 -1.22; H -2.01 1.46 0.28; Si 0.54 0.86 2.73; Si -1.73 -2.49 0.20; Si 0.18 3.19 0.78; Si -3.29 -0.26 -0.52; Si -1.50 -1.17 2.86; O -1.37 3.14 0.24; Si 3.29 -1.02 0.05; O -2.00 -2.25 1.80"}, "highest_top": {"distance_from_the_lowest_site_Å": 4.9, "film's_bonds_changed_since_then": {"made": {"O–H": 1}}, "neighbours_Å": "O 2.08, O 2.21, O 2.23, O 2.24", "guest's_Bader_charge_e": 0.97, "cell's_moment_μB": 5.0, "guest's_Hirshfeld_moment_μB": 4.43, "highest_filled_level": {"over_the_film's_valence_edge_eV": 4.24, "share_on_the_guest": 0.81}, "film's_strain_energy_eV": 1.13, "atoms_within_3.6_Å_of_the_guest_xyz": "O 1.16 -1.35 -1.08; O -1.29 0.47 1.73; O 1.53 0.69 1.47; O -2.18 0.00 -0.53; H 1.69 -1.71 -0.35; Si -2.70 0.05 1.02; O 0.31 2.88 0.78; Si -2.18 -1.06 -1.80; O 1.90 -1.87 1.43; H -1.26 0.56 2.70; O -1.22 -2.37 -1.72; Si 1.19 2.24 1.96; Si 0.37 -2.42 -2.08; Si 2.32 -0.52 2.24; O 0.80 2.37 -2.43; O 2.99 1.25 -1.36"}, "hops": [{"top_eV": 1.47, "neighbours_at_the_top_Å": "O 2.19, O 2.40", "next_site_eV": 2.32, "neighbours_there_Å": "O 2.00, O 2.02, O 2.10, O 2.17, Si 2.38", "guest_moves_Å": 2.9, "film's_largest_move_Å": 2.3, "lesser_sites_passed": 6}, {"top_eV": 1.59, "neighbours_at_the_top_Å": "O 2.10, O 2.28, O 2.44, O 2.50", "next_site_eV": 1.24, "neighbours_there_Å": "O 2.06, O 2.17, O 2.57", "guest_moves_Å": 2.1, "film's_largest_move_Å": 0.6, "lesser_sites_passed": 2}, {"top_eV": 1.8, "neighbours_at_the_top_Å": "O 2.08, O 2.21, O 2.23, O 2.24", "next_site_eV": 2.36, "neighbours_there_Å": "O 2.08, O 2.10, O 2.12, O 2.15", "guest_moves_Å": 2.4, "film's_largest_move_Å": 1.7, "lesser_sites_passed": 1}, {"top_eV": 1.7, "neighbours_at_the_top_Å": "O 2.16, O 2.16, O 2.17, O 2.32", "next_site_eV": 1.07, "neighbours_there_Å": "O 2.03, O 2.07, O 2.29, O 2.48", "guest_moves_Å": 1.7, "film's_largest_move_Å": 1.4}, {"top_eV": 1.45, "neighbours_at_the_top_Å": "O 2.12, O 2.33", "next_site_eV": 1.11, "neighbours_there_Å": "O 2.14, O 2.17, O 2.26", "guest_moves_Å": 4.8, "film's_largest_move_Å": 1.1, "lesser_sites_passed": 5}, {"top_eV": 1.61, "neighbours_at_the_top_Å": "O 2.15, O 2.49", "next_site_eV": 1.28, "neighbours_there_Å": "O 2.09, O 2.14, O 2.28", "guest_moves_Å": 5.2, "film's_largest_move_Å": 1.4, "lesser_sites_passed": 5}], "film's_bonds_changed_at_the_end": {"made": {"O–H": 1}}, "lasting_change_in_the_film_eV": 0.02}}, "cell 2": {"search": "242 pulls and 7 bands met 144 sites and 33 converged saddles, in 9,664 force calls, of which the last 3,704 gained little or nothing.", "barrier_eV": {"r²SCAN": 0.87, "r²SCAN+rVV10": 0.92, "PBEsol": 0.82, "HSE06": 0.74, "DD-PBE0": 0.73}, "r²SCAN": {"lowest_site": {"film's_bonds_changed": "none", "neighbours_Å": "O 2.07, O 2.13", "guest's_Bader_charge_e": 0.92, "cell's_moment_μB": 5.0, "guest's_Hirshfeld_moment_μB": 4.63, "highest_filled_level": {"over_the_film's_valence_edge_eV": 2.83, "share_on_the_guest": 0.83}, "film's_strain_energy_eV": 0.48, "atoms_within_3.6_Å_of_the_guest_xyz": "O 1.63 -0.36 -1.22; O -1.78 0.07 1.17; H 2.51 -0.53 -0.86; O -0.02 -1.15 2.50; O -0.12 -0.31 -3.04; Si -1.49 -0.51 2.69; O -0.32 3.05 0.64; Si 1.46 -0.09 -2.86; O -2.94 0.88 -0.98; Si -3.24 0.04 0.35; O 1.73 2.81 -1.00"}, "highest_top": {"distance_from_the_lowest_site_Å": 9.1, "film's_bonds_changed_since_then": "none", "neighbours_Å": "O 2.09", "guest's_Bader_charge_e": 0.93, "cell's_moment_μB": 5.0, "guest's_Hirshfeld_moment_μB": 4.76, "highest_filled_level": {"over_the_film's_valence_edge_eV": 2.38, "share_on_the_guest": 0.89}, "lowest_empty_level": {"over_the_film's_valence_edge_eV": 3.83, "share_on_the_guest": 0.68}, "film's_strain_energy_eV": 0.37, "atoms_within_3.6_Å_of_the_guest_xyz": "O 0.82 1.69 -0.91; H 1.69 1.80 -0.49; O -0.57 1.34 2.55; O 0.55 -0.80 -2.83; O 1.76 0.27 2.64; O 3.22 0.87 0.48; Si 0.71 2.37 -2.44; H 1.42 -3.04 1.12; O 0.66 -3.42 0.65; O 3.00 -0.12 -1.94"}, "hops": [{"top_eV": 0.68, "neighbours_at_the_top_Å": "O 2.15, O 2.51, O 2.64", "next_site_eV": 0.5, "neighbours_there_Å": "O 2.28, O 2.28, O 2.38", "guest_moves_Å": 2.9, "film's_largest_move_Å": 1.6}, {"top_eV": 0.6, "neighbours_at_the_top_Å": "O 2.27, O 2.29, O 2.54", "next_site_eV": 0.3, "neighbours_there_Å": "O 2.07, O 2.13, O 2.54", "guest_moves_Å": 1.8, "film's_largest_move_Å": 0.7}, {"top_eV": 0.81, "neighbours_at_the_top_Å": "O 2.16, O 2.30", "next_site_eV": 0.37, "neighbours_there_Å": "O 2.18, O 2.20, O 2.52, O 2.62", "guest_moves_Å": 4.3, "film's_largest_move_Å": 1.5, "lesser_sites_passed": 4}, {"top_eV": 0.57, "neighbours_at_the_top_Å": "O 2.14, O 2.43, O 2.61", "next_site_eV": 0.19, "neighbours_there_Å": "O 2.06, O 2.13", "guest_moves_Å": 2.0, "film's_largest_move_Å": 1.5, "lesser_sites_passed": 3}, {"top_eV": 0.87, "neighbours_at_the_top_Å": "O 2.09", "next_site_eV": 0.09, "neighbours_there_Å": "O 2.04, O 2.12", "guest_moves_Å": 4.7, "film's_largest_move_Å": 1.0, "lesser_sites_passed": 1}], "film's_bonds_changed_at_the_end": "none", "lasting_change_in_the_film_eV": -0.07}}, "cell 3": {"search": "232 pulls and 10 bands met 92 sites and 19 converged saddles, in 8,162 force calls, of which the last 4,033 gained little or nothing.", "barrier_eV": {"r²SCAN": 0.78, "r²SCAN+rVV10": 0.79, "PBEsol": 0.72, "HSE06": 0.78, "DD-PBE0": 0.82}, "r²SCAN": {"lowest_site": {"film's_bonds_changed": "none", "neighbours_Å": "O 2.05, O 2.10", "guest's_Bader_charge_e": 0.91, "cell's_moment_μB": 5.0, "guest's_Hirshfeld_moment_μB": 4.58, "highest_filled_level": {"over_the_film's_valence_edge_eV": 2.71, "share_on_the_guest": 0.82}, "film's_strain_energy_eV": 0.46, "atoms_within_3.6_Å_of_the_guest_xyz": "O 1.47 1.24 -0.72; O -1.68 -1.04 0.71; H 1.55 2.02 -0.13; O -0.89 2.52 -0.57; O 0.91 1.08 2.40; Si -2.66 -1.45 -0.59; Si -2.06 -0.97 2.34; O -1.21 1.23 -2.83; O -3.00 -0.13 -1.47; O -1.75 -2.41 -1.53; O -0.70 -0.81 3.20; Si 2.72 1.16 -1.79; O 2.44 -0.20 -2.58; Si 0.73 -0.12 3.51; Si 0.71 2.68 2.28"}, "highest_top": {"distance_from_the_lowest_site_Å": 7.9, "film's_bonds_changed_since_then": "none", "neighbours_Å": "O 2.14, O 2.19, O 2.34", "guest's_Bader_charge_e": 0.95, "cell's_moment_μB": 5.0, "guest's_Hirshfeld_moment_μB": 4.55, "highest_filled_level": {"over_the_film's_valence_edge_eV": 3.24, "share_on_the_guest": 0.82}, "film's_strain_energy_eV": 0.95, "atoms_within_3.6_Å_of_the_guest_xyz": "O 1.11 1.79 0.36; O -1.89 -1.08 0.26; O 2.04 -0.96 0.64; H 1.19 1.69 1.32; H 1.73 -1.76 0.20; Si -2.83 0.30 0.09; O -2.25 1.44 1.07; O -0.47 0.86 2.89; O -2.63 0.71 -1.46; O 1.58 0.72 -2.88; Si -1.92 -2.64 0.83; O -0.54 -2.90 1.65"}, "hops": [{"top_eV": 0.53, "neighbours_at_the_top_Å": "O 2.09, O 2.44, O 2.60, O 2.64", "next_site_eV": 0.07, "neighbours_there_Å": "O 2.13, O 2.14, O 2.60", "guest_moves_Å": 6.8, "film's_largest_move_Å": 0.5, "lesser_sites_passed": 3}, {"top_eV": 0.32, "neighbours_at_the_top_Å": "O 2.17, O 2.49, O 2.56", "next_site_eV": 0.2, "neighbours_there_Å": "O 2.20, O 2.25, O 2.46", "guest_moves_Å": 1.8, "film's_largest_move_Å": 0.4}, {"top_eV": 0.36, "neighbours_at_the_top_Å": "O 2.17, O 2.41, O 2.49", "next_site_eV": 0.09, "neighbours_there_Å": "O 2.07, O 2.12", "guest_moves_Å": 2.2, "film's_largest_move_Å": 1.8}, {"top_eV": 0.78, "neighbours_at_the_top_Å": "O 2.14, O 2.19, O 2.34", "next_site_eV": 0.21, "neighbours_there_Å": "O 2.03, O 2.13", "guest_moves_Å": 2.8, "film's_largest_move_Å": 2.4, "lesser_sites_passed": 1}, {"top_eV": 0.47, "neighbours_at_the_top_Å": "O 2.02, O 2.26, O 2.29", "next_site_eV": 0.27, "neighbours_there_Å": "O 2.09, O 2.10, O 2.37", "guest_moves_Å": 1.8, "film's_largest_move_Å": 1.2, "lesser_sites_passed": 1}, {"top_eV": 0.74, "neighbours_at_the_top_Å": "O 2.17, O 2.22, O 2.43, O 2.49", "next_site_eV": 0.58, "neighbours_there_Å": "O 2.06, O 2.10, O 2.44", "guest_moves_Å": 2.9, "film's_largest_move_Å": 0.3}], "film's_bonds_changed_at_the_end": "none", "lasting_change_in_the_film_eV": 0.0}}}, "doubts": ["Some of these results are doubtful; see the notes after them."], "notes_on_the_results": {"doubts": ["At the highest top in cell 1, the state in r²SCAN, r²SCAN+rVV10, PBEsol, HSE06 and DD-PBE0 has a moment of about 5 μB, but the structure was found with 3.", "In cell 1 the single points put the barrier far from the search's own, so an electronic state probably differs."]}, "run_times": ["further relaxations at one charge, in r²SCAN at the searches' cutoff, in our DFT code (118 atoms): 218 s on one H200.", "a stretch of the search for hops, in r²SCAN at the searches' cutoff, in our DFT code, 3 runs (118 atoms): 874 to 3,080 s each on one H200.", "searches for saddles and their ends with a learned potential, and not DFT, 2 runs (118 atoms): 416 to 461 s each on one shared H100.", "saddles from proposed paths, in r²SCAN at the searches' cutoff, in our DFT code (118 atoms): 1,278 s on one H200.", "a stretch of the search for hops, in r²SCAN at the searches' cutoff, in our DFT code, 4 runs (118 atoms): 1,619 to 4,228 s each on one H100.", "single points in r²SCAN, with the search for lower states, in our DFT code, 12 runs (117 to 118 atoms): 53 to 813 s each on 8 vCPUs (AMD EPYC 9755).", "single points in r²SCAN, then r²SCAN+rVV10, then PBEsol, with the search for lower states, in our DFT code, 9 runs (118 atoms): 177 to 349 s each on 8 vCPUs (AMD EPYC 9755).", "single points in HSE06, then DD-PBE0, with the search for lower states, in our DFT code, 9 runs (118 atoms): 34 to 51 s each on one H100.", "relaxations of the film with the guest taken out, in r²SCAN at the searches' cutoff, in our DFT code, 3 runs (117 atoms): 185 to 391 s each on 4 vCPUs (AMD EPYC 9755).", "further relaxations at one charge, in r²SCAN at the searches' cutoff, in our DFT code, 2 runs (118 atoms): 149 to 150 s each on one H100.", "bands that could complete a lower chain, in r²SCAN at the searches' cutoff, in our DFT code (118 atoms): 79 s on one H100."]}